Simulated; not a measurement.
{"formula": "MnNbVSe4", "space_group": "Cm", "property": "orbital make-up of the electronic states", "method": {"name": "r²SCAN, with Löwdin's projections of the states", "program": "our DFT code", "known_error": "In our tests on 61 crystals, our DFT code and VASP agreed within 0.05 eV on a centre and 1 point on a share nine times in ten, but another choice of orbitals often changes a share by 10 to 60% of itself, and typically moves a centre by 0.1 eV, or by 0.3 for an early metal's d and 0.7 for a metal's p."}, "notes": ["Our DFT code projects the states on free atoms' orbitals, made orthogonal by Löwdin's method, and our own script averages over energy, so counts and shares are approximate.", "A shell's centre is the mean energy of the middle 80% of its filled states, over all its element's atoms, and its marks are the means around their 10% and 90% points. Its count includes its share of the bonds, so a formally empty shell has one too.", "Energies are from the Fermi level, and states are counted down to −12 eV, or −17 for Nb 4d, V 3d and Se 4p. A shell may have gaps between its marks, so its centre is a mean and needn't be a level. Weight in a distant band can pull a mark far out, and the centre too.", "Densities of states are of both spins, and are converged to about 5%, except beside narrow peaks and in dips. Those at the Fermi level are averaged over about 0.1 eV, so beside a steep edge they take in its tail.", "The rest of the states lies in shells that aren't named, such as most elements' outer s, or in no orbital, as between the atoms. Most metals' empty p shells aren't projected on, so their neighbours' counts and shares take in part of that weight.", "These states are calculated without spin–orbit coupling, which would split Se 4p.", "The remaining notes are on the crystal's structure and ground state.", "r²SCAN can give a metal moments that are too large, or that the real one lacks, and can choose the wrong order."], "caution": "The crystal's structure or ground state is in some doubt; see the notes after the results.", "structure": {"cell": {"a": 13.797, "b": 3.603, "c": 6.369, "beta": 115.56}, "sites": [["Mn", "2a", 0, 0, 0], ["Nb", "2a", 0.2528, 0, 0.2898], ["V", "2a", 0.7463, 0, 0.698], ["Se", "2a", 0.115, 0, 0.4513], ["Se", "2a", 0.3617, 0, 0.0097], ["Se", "2a", 0.6379, 0, 0.9614], ["Se", "2a", 0.8871, 0, 0.5385]], "relaxed_in": "r²SCAN", "starting_structure": "a calculated one from the Open Quantum Materials Database"}, "values": {"filled_shells": {"Mn 3d": {"electrons_per_atom": 5.4, "centre_eV": -3.75, "lower_mark_eV": -5.2, "upper_mark_eV": -1.8}, "Nb 4d": {"electrons_per_atom": 4.1, "centre_eV": -3.39, "lower_mark_eV": null, "upper_mark_eV": -0.6}, "V 3d": {"electrons_per_atom": 3.8, "centre_eV": -2.07, "lower_mark_eV": -4.9, "upper_mark_eV": -0.8}, "Se 4p": {"electrons_per_atom": 4.6, "centre_eV": -3.98, "lower_mark_eV": -5.9, "upper_mark_eV": -1.9}}, "states_at_the_fermi_level_per_eV_per_atom": 0.17, "mean_states_per_eV_per_atom_in_ranges_from_the_fermi_level": {"−1.5 to 0 eV": 0.44, "−0.3 to 0 eV": 0.17, "0 to 0.3 eV": 0.5, "0 to 1.5 eV": 0.61}, "shares_at_the_fermi_level_percent": {"Nb 4d": 57, "V 3d": 19, "Se 4p": 16, "Mn 3d": 5, "the rest": 4}, "states_at_the_fermi_level_per_eV_per_atom_of_its_element": {"Mn 3d": 0.06, "Nb 4d": 0.67, "V 3d": 0.22, "Se 4p": 0.047}}, "ground_state": {"method": "r²SCAN", "program": "our DFT code", "energy_above_hull_meV_per_atom": 73, "magnetic_order": "antiferromagnetic"}, "notes_on_the_results": {"notes": ["Part of Nb 4d lies far down, among the s bands, which pull its lower mark down to −8.6 eV, so that isn't given as a value.", "Within 1.5 eV of the Fermi level the density of states, per eV and atom and averaged over about 0.1 eV, is highest (0.89) at the upper end of that range. Within 1.5 eV of the Fermi level it is lowest (0.13) at −0.10 eV.", "The remaining notes are on the crystal's structure and ground state.", "In its magnetic order, a distortion strains the crystal by up to 0.3% and shifts atoms by up to 0.02 Å, which is averaged out in the structure that is given.", "The ground state's bands, in r²SCAN, touch or overlap only slightly, and that functional can close a real gap."]}, "run_times": {"this_property": ["Our DFT code, r²SCAN single point with density of states (14 atoms, 252 k-points, 1,584-point k-mesh for the density of states, spin-polarised): 6.6 min on 16 vCPUs (AMD EPYC)."]}}